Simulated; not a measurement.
{"formula": "AgBiMo2O8", "space_group": "I-4m2", "property": "Seebeck coefficient against doping and temperature", "of": {"carriers": "holes"}, "method": {"name": "Boltzmann equation at a constant relaxation time, on r²SCAN's bands with spin–orbit coupling", "program": "The DFT code and BoltzTraP2 26.3.1", "known_error": "In our only tests with gaps over 1 eV in r²SCAN, on three oxides and TiCoSb, whose gaps reach 2.2 eV, it fell short of all 14 measured coefficients, typically by a third."}, "notes": ["BoltzTraP2 interpolated the bands from 99 k-points that symmetry leaves distinct, and misses further points near the edges by about 1 meV.", "Each mass is that of one parabolic band with as many holes and the same conductivity or Seebeck coefficient.", "The values without an axis are for grains of all orientations side by side.", "While one sign of carrier conducts, the coefficient depends on how the relaxation time changes with energy, and not on its length. The second set of values has scattering in proportion to the density of states, which in doped crystals missed measurements by more, nearly always falling short, and sometimes had the wrong sign.", "The highest power factor is sought among the dopings of 10¹⁷ to 10²¹ per cm³ that give the coefficient the carriers' own sign, and leave the Fermi level within 0.5 eV of the gap.", "Doping only moves the Fermi level in the static crystal's bands, which is crude at 10²¹ per cm³. Phonon drag and polarons are left out, and whether the crystal can be so doped or so heated isn't calculated.", "The remaining notes are on the crystal's structure and ground state.", "r²SCAN puts Cu's and Ag's filled d levels too high, so such a compound's gap is typically 0.8 to 1.5 eV too narrow, and can close.", "With spin–orbit coupling a gap in r²SCAN is usually too narrow, so it needn't be nearer the real one than the gap without."], "caution": "Some of these results are doubtful; see the notes after them.", "structure": {"cell": {"a": 7.449, "c": 6.644}, "sites": [["Ag", "2a", 0, 0, 0], ["Bi", "2c", 0, 0.5, 0.25], ["Mo", "2b", 0, 0, 0.5], ["Mo", "2d", 0, 0.5, 0.75], ["O", "8i", 0.1946, 0, 0.6519], ["O", "8i", 0.3165, 0, 0.0795]], "relaxed_in": "r²SCAN", "starting_structure": "a calculated one from the Alexandria database"}, "values": {"net_doping_per_cm3": [1e+18, 1e+19, 1e+20, 1e+21], "seebeck_coefficient_microvolt_per_K": {"300 K": [683, 485, 289, 108], "600 K": [748, 549, 351, 152], "900 K": [771, 573, 374, 172]}, "seebeck_coefficient_with_scattering_by_density_of_states_microvolt_per_K": {"300 K": [621, 423, 229, 54], "600 K": [703, 505, 307, 111], "900 K": [739, 541, 343, 142]}, "seebeck_coefficient_by_axis_microvolt_per_K": {"a": {"300 K": [687, 488, 292, 109], "600 K": [750, 552, 353, 155], "900 K": [773, 575, 376, 174]}, "c": {"300 K": [674, 476, 280, 104], "600 K": [741, 542, 344, 146], "900 K": [765, 567, 369, 166]}}, "conductivity_over_relaxation_time_1e18_per_ohm_m_s": {"300 K": [0.0068, 0.067, 0.65, 5.1], "600 K": [0.0038, 0.038, 0.37, 3.1], "900 K": [0.0024, 0.024, 0.24, 2.1]}, "conductivity_over_relaxation_time_by_axis_1e18_per_ohm_m_s": {"a": {"300 K": [0.0072, 0.071, 0.7, 5.5], "600 K": [0.0041, 0.041, 0.4, 3.4], "900 K": [0.0027, 0.027, 0.26, 2.3]}, "c": {"300 K": [0.006, 0.059, 0.57, 4.2], "600 K": [0.0031, 0.031, 0.3, 2.5], "900 K": [0.002, 0.02, 0.19, 1.6]}}, "undoped_seebeck_coefficient_microvolt_per_K": {"900 K": -827}, "undoped_seebeck_coefficient_with_scattering_by_density_of_states_microvolt_per_K": {"900 K": -974}, "undoped_seebeck_coefficient_by_axis_microvolt_per_K": {"a": {"900 K": -708}, "c": {"900 K": -977}}, "undoped_conductivity_over_relaxation_time_1e18_per_ohm_m_s": {"900 K": 0.00011}, "undoped_conductivity_over_relaxation_time_by_axis_1e18_per_ohm_m_s": {"a": {"900 K": 9.4e-05}, "c": {"900 K": 0.00015}}, "undoped_carriers_of_each_sign_per_cm3": {"900 K": 6900000000000000.0}, "fermi_level_below_the_valence_band_top_eV": {"300 K": [-0.15, -0.09, -0.03, 0.05], "600 K": [-0.36, -0.24, -0.12, 0.01], "900 K": [-0.59, -0.41, -0.23, -0.04]}, "conductivity_mass_in_electron_masses": {"300 K": [4.2, 4.2, 4.3, 5.6], "600 K": [7.5, 7.5, 7.6, 9.2], "900 K": [12, 12, 12, 14]}, "seebeck_mass_in_electron_masses": {"300 K": [4.3, 4.3, 4.3, 3.9], "600 K": [3.6, 3.6, 3.5, 3.1], "900 K": [2.9, 2.9, 2.8, 2.5]}, "highest_power_factor_over_relaxation_time_1e10_W_per_m_K2_s": {"300 K": 7.4, "600 K": 7.7, "900 K": 6.4}, "doping_at_that_power_factor_per_cm3": {"300 K": 4e+20, "600 K": 6e+20, "900 K": 7e+20}, "seebeck_coefficient_at_that_power_factor_microvolt_per_K": {"300 K": 177, "600 K": 196, "900 K": 200}, "gap_of_these_bands_eV": 1.87}, "ground_state": {"method": "r²SCAN", "program": "dft", "energy_above_hull_meV_per_atom": 61, "magnetic_order": "none"}, "notes_on_the_results": {"notes": ["The bands have a gap of 1.87 eV, against a gap of 2.25 eV without spin–orbit coupling.", "Within 0.3 eV of their top, the valence bands have maxima at a point near k = (0, 0, 0.31) (2 valleys). Here k is in the reciprocal axes of the conventional cell. Valleys with a barrier of under 15 meV between them count as one.", "The undoped values hang on the gap, and the coefficient above all on the assumption that electrons and holes have the same relaxation time. At 900 K they hold only for a perfect crystal, since a real one's defects can outnumber so few carriers. At 900 K the coefficient can be tens of μV/K off, since the sums count no state over 18 kT from the Fermi level. At 300 and 600 K the gap is too wide for the sums to give them.", "The remaining notes are on the crystal's structure and ground state.", "The crystal lies 61 meV per atom above another structure of this formula, one from OQMD in space group I-4."]}, "run_times": {"this_property": ["r²SCAN+SOC single point with band energies, 2 runs (12 atoms, 45 k-points): 21 s (bands at 30 k-points) and 33 s (bands at 106 k-points) on 16 vCPUs (Intel Xeon).", "r²SCAN+SOC single point with band energies (12 atoms, 45 k-points, bands at 3 k-points): 22 s on 4 vCPUs (Intel Xeon).", "BoltzTraP2, band interpolation and Boltzmann transport (12 atoms, 16 bands, 99 irreducible k-points): 9 s on 4 vCPUs (AMD EPYC).", "BoltzTraP2, band interpolation and search for valleys (12 atoms, 16 bands, 99 irreducible k-points): 3 s on 4 vCPUs (AMD EPYC).", "Together these used 17 vCPU-minutes."]}}